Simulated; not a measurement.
{"formula": "La2ScVS6", "space_group": "P2_1/c", "property": "relaxed structure and formation energy", "method": {"name": "r²SCAN", "program": "dft", "known_error": "On compounds other than oxides and halides in our tests, it missed measured formation enthalpies by 0.06 eV per atom and volumes by 1.6% on average. Its competing phases and elements may have used any of our builds. Put on one zero, their energies agreed within 0.13 meV per atom in nine of ten, but about one magnetic run in fifty ended in another state."}, "notes": ["A learned potential took the relaxation's first steps, and DFT finished it. No distortion of lower symmetry was looked for, except any that an order of spins or orbitals brings, so the crystal may be unstable against one.", "The hull is built from a list of measured and predicted phases of these elements, in the same method. Most of those were relaxed by a learned potential and then loosely by DFT, which in a few left the potential's cell as it was.", "In our tests the cohesive energies of 22 transition metals missed by 0.4 eV per atom on average, and a compound carries its elements' errors in proportion.", "A label such as S1 counts that element's sites, in the structure's order.", "Our list of phases has no other structure of this formula, so none was compared.", "r²SCAN can choose the wrong magnetic order, or give one to a crystal that really has none."], "caution": "Some of these results are doubtful; see the notes after them.", "values": {"formation_energy_eV_per_atom": -2.123, "energy_above_hull_meV_per_atom": 14, "cohesive_energy_eV_per_atom": 5.55, "band_gap_eV": 0.19, "gap_is_direct": false, "least_direct_gap_eV": 0.46, "density_g_per_cm3": 4.3, "volume_Å3_per_atom": 21.86, "magnetic_order": "ferromagnetic", "kind_of_order_is_decided_in_this_method": true, "net_moment_μB_per_formula_unit": 2.0, "dimensions_of_bonding": 3, "is_polar": false, "nearest_neighbours_Å": {"V–S": 2.42, "Sc–S": 2.53, "La–S": 2.88}, "neighbours": {"La": "8 S at 2.88 to 3.29 Å [1 more S at 3.81 Å]", "Sc": "6 S (2 at 2.53, 2 at 2.56 and 2 at 2.59 Å) [ScS₆ octahedron]", "V": "6 S (2 at 2.42, 2 at 2.46 and 2 at 2.50 Å) [VS₆ octahedron]", "S1": "1 V at 2.42 Å, 1 Sc at 2.53 Å (V–S–Sc 147°) and 2 La at 2.88 and 2.89 Å", "S2": "1 V at 2.46 Å, 1 Sc at 2.59 Å and 3 La (1 at 2.91, 1 at 3.05 and 1 at 3.29 Å)", "S3": "1 V at 2.50 Å, 1 Sc at 2.56 Å (V–S–Sc 144°) and 3 La (1 at 2.93, 1 at 3.04 and 1 at 3.25 Å)"}, "shortest_distances_of_other_pairs_Å": {"La–V": 3.75, "La–Sc": 3.75}, "lowest_mixture_of_other_formulas": [{"formula": "LaScS3", "space_group": "Pnma", "share_of_atoms": 0.5, "formation_energy_eV_per_atom": -2.393, "structure_is_from": "the Materials Project"}, {"formula": "LaVS3", "space_group": "Pnma", "share_of_atoms": 0.5, "formation_energy_eV_per_atom": -1.879, "structure_is_from": "the Materials Project"}], "energy_above_that_mixture_meV_per_atom": 14}, "structure": {"cell": {"a": 6.491, "b": 7.108, "c": 11.44, "beta": 124.08}, "sites": [["La", "4e", 0.2832, 0.092, 0.7505], ["Sc", "2a", 0, 0, 0], ["V", "2d", 0.5, 0, 0.5], ["S", "4e", 0.1508, 0.0235, 0.2568], ["S", "4e", 0.242, 0.6866, 0.0525], ["S", "4e", 0.3746, 0.1957, 0.0526]], "relaxed_in": "r²SCAN", "before_relaxation": {"source": "a calculated one from the Alexandria database", "space_group": "P2_1/c", "cell": {"a": 6.466, "b": 7.107, "c": 11.389, "beta": 123.89}, "sites": [["La", "4e", 0.2861, 0.0952, 0.7511], ["Sc", "2a", 0, 0, 0], ["V", "2d", 0.5, 0, 0.5], ["S", "4e", 0.1512, 0.0216, 0.2574], ["S", "4e", 0.2407, 0.6856, 0.0522], ["S", "4e", 0.3767, 0.1965, 0.0527]]}}, "notes_on_the_results": {"notes": ["Through its 8 S, La shares faces with 1 Sc and 1 V, edges with 4 La, 2 Sc and 2 V, and corners with 6 La, 1 Sc and 1 V. Through its 6 S, Sc shares faces with 2 La, edges with 4 La, and corners with 2 La and 6 V. Through its 6 S, V shares faces with 2 La, edges with 4 La, and corners with 2 La and 6 Sc.", "The formation energy is relative to double hcp La, hcp Sc (ferromagnetic in r²SCAN, unlike the real metal; the moments lower that metal by about 40 meV per Sc atom), bcc V and orthorhombic S₈.", "The gap depends on the magnetic order: on the k-points of the final runs in r²SCAN, an order with opposed spins at +1.4 meV per V has a gap about 0.3 eV wider than the given order's.", "The band gap is indirect, from the zone-boundary point k = (0.5, 0, 0) to Γ. Both edges of the gap belong to the majority spin. The least direct gap within one spin lies at Γ. Here k is in the reciprocal axes of the conventional cell.", "Calculated moments can open a gap as narrow as this crystal's in one that is really a metal, as r²SCAN's do in TaSe₂, though a real gap may also be wider."]}, "run_times": {"relaxation_and_ground_state": ["The learned potential PET-OMat, first guess at the structure, which DFT may not use (20 atoms): 9 s on 4 vCPUs (Intel Xeon).", "r²SCAN single point, 2 runs (20 atoms): 17 s (54 k-points, light settings) and 34 s (24 k-points, spin-polarised) on 4 vCPUs (AMD EPYC).", "r²SCAN single point, 19 runs (spin-polarised): from 18 s (20 atoms, 48 k-points, light settings) to 2.4 min (40 atoms, 48 k-points) on 16 vCPUs, summing to 16 min.", "r²SCAN relaxation (20 atoms, 54 k-points, spin-polarised, 5 steps): 39 s on 16 vCPUs (AMD EPYC).", "r²SCAN single point with band energies, 2 runs (20 atoms, 96 k-points, spin-polarised): 44 s (bands at 30 k-points) and 63 s (bands at 124 k-points) on 16 vCPUs (AMD EPYC).", "Together these used 5.0 vCPU-hours."]}}